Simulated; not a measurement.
{"formula": "SrZn2AlGe", "space_group": "Imm2", "property": "optical response and colour of a metal", "method": {"name": "r²SCAN", "program": "dft", "known_error": "In our tests on 21 metals, its reflectance near 633 nm missed the measured one by 4 percentage points in the median, but by 19 to 28 in copper, TiN and AuAl₂, and in an earlier test by 38 in VN."}, "notes": ["The spectrum is that of independent particles, without local fields or spin–orbit coupling. The free electrons' damping isn't calculated, but taken as 0.1 eV. The transitions between bands are smeared by 0.1 eV, and their lifetimes, which would smooth peaks and dips, are left out.", "A reflectance is a flat surface's at normal incidence, and the colour is that of its mirror reflection in daylight. They and ε are means over polarisations. The film is free-standing and has that mean ε, and the sunlight is AM1.5G. The sphere is far smaller than the wavelength, and a value for a range is a mean over photon energy.", "The lowest plasmon is taken as the first energy at which ε₁ rises through zero with an ε₂ under 2, or under 5 if that zero is sharp. The strongest peak of energy loss can lie far higher. Over 8 eV ε₁ often grazes zero, so the plasmon can be many eV wide, and another zero could have counted. Its energy hasn't been tested against measurement."], "structure": {"cell": {"a": 4.198, "b": 4.29, "c": 11.145}, "sites": [["Sr", "2a", 0, 0, 0], ["Zn", "2a", 0, 0, 0.3808], ["Zn", "2b", 0, 0.5, 0.7517], ["Al", "2b", 0, 0.5, 0.2513], ["Ge", "2a", 0, 0, 0.61]], "relaxed_in": "r²SCAN", "starting_structure": "a calculated one from the Alexandria database"}, "values": {"unscreened_plasma_energy_of_free_electrons_eV": 4.65, "least_unscreened_plasma_energy_over_polarisations_eV": 2.61, "polarisation_of_plasmon_and_onset": "along a", "lowest_plasmon_eV": 13.21, "interband_onset_eV": null, "reflectance_percent": {"450 nm": 58, "550 nm": 51, "633 nm": 46, "650 nm": 46}, "permittivity_at_633_nm": {"ε1": 11, "ε2": 19}, "interband_ε2": {"0.5 eV": 21, "0.75 eV": 15, "1 eV": 9.4, "1.25 eV": 14, "1.5 eV": 14, "2 eV": 20, "3 eV": 18, "5 eV": 6.4}, "colour_CIELAB": {"L*": 77, "a*": -2, "b*": -7, "C*": 7}, "sunlight_absorbed_by_an_opaque_piece_percent": 46, "daylight_through_a_10_nm_film_percent": 19, "width_of_hyperbolic_range_eV": 0.53, "absorption_of_a_small_sphere_in_water_um2_per_um3": {"400 to 700 nm": 10, "700 to 1350 nm": 7.3}, "mean_interband_ε2_from_800_to_2500_nm": 14}, "ground_state": {"method": "r²SCAN", "program": "dft", "energy_above_hull_meV_per_atom": 11, "magnetic_order": "none"}, "notes_on_the_results": {"notes": ["The free electrons' plasma energy is 4.65 eV (5.5 along a, 5.3 along b and 2.6 along c). The plasmon is given for light polarised along a, where the crystal conducts best. That polarisation's ε₁ first rises through zero at 1.37 eV, but with an ε₂ of 9.5 that is too damped to count as a plasmon. The lowest zero that is sharp, or has little loss, is the plasmon at 13.21 eV.", "Up to 8 eV, the mean ε₂ of the transitions between bands has local peaks of 20 at 0.6 eV and 28 at 2.5 eV. For light polarised along a, the ε₂ of the transitions between bands is already over 1 at 0.3 eV, the lowest energy that is looked at, so no onset is given. A clear window, in which it stays under 1 just above the plasmon, is looked for only where the plasmon lies under 5 eV.", "At 633 nm, by axis, ε is 9.5 + 12i along a, 11 + 14i along b and 12 + 32i along c. Depending on the polarisation, it reflects 40% along a, 42% along b and 57% along c, a contrast of 17 points.", "Between 0.5 and 5 eV, a small sphere of it in water absorbs with its most prominent peak at 1.36 eV, where its cross-section for each volume is 10 μm² per μm³ and ε is −1.4 + 9.8i for the polarisation that absorbs most. By 5 eV that cross-section has risen further, to 74. The sphere's plasmon needs ε₁ near −3.5 and a small ε₂.", "From 0.57 eV to 1.10 eV the crystal is hyperbolic: ε₁ is negative for one polarisation and positive for another, and in both larger in size than ε₂. The loss matters least at 0.88 eV, where ε is −27 + 15i along a, −28 + 18i along b and 23 + 10i along c. Its lower end is set by the positive ε₁, and just beyond it ε is 10 + 10i along c. Its upper end is set by the negative ε₁, and just beyond it ε is −11 + 11i along b."]}, "run_times": {"this_property": ["r²SCAN single point with independent-particle optics (5 atoms, 576 k-points, 35 empty bands): 9.0 min on 4 vCPUs (AMD EPYC)."]}}